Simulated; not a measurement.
{"formula": "TiNbMo", "space_group": "I4mm", "property": "optical response and colour of a metal", "method": {"name": "r²SCAN", "program": "dft", "known_error": "In our tests on 21 metals, its reflectance near 633 nm missed the measured one by 4 percentage points in the median, but by 19 to 28 in copper, TiN and AuAl₂, and in an earlier test by 38 in VN."}, "notes": ["The spectrum is that of independent particles, without local fields or spin–orbit coupling. The free electrons' damping isn't calculated, but taken as 0.1 eV. The transitions between bands are smeared by 0.1 eV, and their lifetimes, which would smooth peaks and dips, are left out.", "A reflectance is a flat surface's at normal incidence, and the colour is that of its mirror reflection in daylight. They and ε are means over polarisations. The film is free-standing and has that mean ε, and the sunlight is AM1.5G. The sphere is far smaller than the wavelength, and a value for a range is a mean over photon energy.", "The lowest plasmon is taken as the first energy at which ε₁ rises through zero with an ε₂ under 2, or under 5 if that zero is sharp. The strongest peak of energy loss can lie far higher. Over 8 eV ε₁ often grazes zero, so the plasmon can be many eV wide, and another zero could have counted. Its energy hasn't been tested against measurement."], "structure": {"cell": {"a": 3.215, "c": 9.694}, "sites": [["Ti", "2a", 0, 0, 0], ["Nb", "2a", 0, 0, 0.3127], ["Mo", "2a", 0, 0, 0.6591]], "relaxed_in": "r²SCAN", "starting_structure": "a calculated one from the Alexandria database"}, "values": {"unscreened_plasma_energy_of_free_electrons_eV": 5.3, "least_unscreened_plasma_energy_over_polarisations_eV": 3.77, "polarisation_of_plasmon_and_onset": "across c", "lowest_plasmon_eV": 10.92, "interband_onset_eV": null, "reflectance_percent": {"450 nm": 58, "550 nm": 60, "633 nm": 59, "650 nm": 60}, "permittivity_at_633_nm": {"ε1": -0.45, "ε2": 28}, "interband_ε2": {"0.5 eV": 144, "0.75 eV": 54, "1 eV": 29, "1.25 eV": 26, "1.5 eV": 35, "2 eV": 28, "3 eV": 19, "5 eV": 14}, "plasmonic_quality_−ε1/ε2_at_633_nm": 0.02, "colour_CIELAB": {"L*": 82, "a*": -1, "b*": 2, "C*": 2}, "sunlight_absorbed_by_an_opaque_piece_percent": 35, "daylight_through_a_10_nm_film_percent": 15, "width_of_hyperbolic_range_eV": 0.0, "absorption_of_a_small_sphere_in_water_um2_per_um3": {"400 to 700 nm": 11, "700 to 1350 nm": 4.3}, "mean_interband_ε2_from_800_to_2500_nm": 47}, "ground_state": {"method": "r²SCAN", "program": "dft", "energy_above_hull_meV_per_atom": 39, "magnetic_order": "none"}, "notes_on_the_results": {"notes": ["The free electrons' plasma energy is 5.30 eV (5.9 across c and 3.8 along c). The plasmon is given for light polarised across c, where the crystal conducts best. That polarisation's ε₁ first rises through zero at 1.35 eV, but with an ε₂ of 26 that is too damped to count as a plasmon. The lowest zero that is sharp, or has little loss, is the plasmon at 10.92 eV.", "Up to 8 eV, the mean ε₂ of the transitions between bands has local peaks of 35 at 1.6 eV and 22 at 4.3 eV. For light polarised across c, the ε₂ of the transitions between bands is already over 1 at 0.3 eV, the lowest energy that is looked at, so no onset is given. A clear window, in which it stays under 1 just above the plasmon, is looked for only where the plasmon lies under 5 eV.", "At 633 nm, by axis, ε is 2.5 + 27i across c and −6.4 + 30i along c. Depending on the polarisation, it reflects 57% across c and 64% along c, a contrast of 7 points.", "The absorption of a small sphere of it in water has no strong, clear peak between 0.5 and 5 eV, but rises to 30 μm² per μm³ by 5 eV. The sphere's plasmon needs ε₁ near −3.5 and a small ε₂.", "From 1.82 eV to 2.35 eV, ε₁ is negative for one polarisation and positive for another, and that is the widest of several such stretches. But to count as hyperbolic it has to be larger in size than ε₂ in both, and no such range is 0.05 eV wide. Within that stretch it comes nearest at 2.00 eV, where ε is 2.9 + 27i across c and −6.1 + 30i along c.", "The remaining notes are on the crystal's structure and ground state.", "Another structure of this formula, one from Alexandria in space group P3m1, lies 21 meV per atom below the crystal."]}, "run_times": {"this_property": ["r²SCAN single point with independent-particle optics (3 atoms, 1,200 k-points, 300-point k-mesh for the optics, 52 bands, k·p interpolation between the k-points): 26 s on 4 vCPUs (Intel Xeon)."]}}